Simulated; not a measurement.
{"formula": "Li5Ni3Mn2O10", "space_group": "P-1", "property": "electric field gradients and quadrupole couplings", "method": {"name": "r²SCAN+U (U = 2.4 eV on Ni and 1.7 eV on Mn)", "program": "our DFT code", "known_error": "In our tests on 74 crystals, none a known magnet or with a U, 83 quadrupole couplings lay typically 10% from the measured ones, but small ones can be far off, and in four salts with nearly degenerate d orbitals Fe's Mössbauer splittings were mostly 1.6 to 3 times too large."}, "notes": ["The gradients are for atoms at rest. Vzz is the tensor's principal value of largest size. A coupling is the size of eQVzz/h, for the isotope's tabulated quadrupole moment Q (Stone, IAEA, INDC(NDS)-0833, 2021). A site's number counts its element's sites in the structure's order.", "The gradients are those of the magnetic state, whose order, uneven filling of the orbitals or slight distortion can give a site a gradient or an asymmetry that the structure's symmetry forbids. Where it makes a site's atoms differ, the largest is given. An NQR line leaves out the hyperfine field of that order, which would split it.", "The remaining notes are on the crystal's structure and ground state.", "In our tests on oxides, the gap in r²SCAN with a U missed measured ones by 0.5 eV on average, and was about as often too wide as too narrow.", "r²SCAN+U can choose the wrong magnetic order, or give one to a crystal that really has none."], "caution": "Some of these results are doubtful; see the notes after them.", "structure": {"cell": {"a": 5.008, "b": 5.02, "c": 7.561, "alpha": 109, "beta": 101.34, "gamma": 100.74}, "sites": [["Li", "1a", 0, 0, 0], ["Li", "2i", 0.1074, 0.2122, 0.7155], ["Li", "2i", 0.2834, 0.5941, 0.0959], ["Ni", "1f", 0.5, 0, 0.5], ["Ni", "2i", 0.1951, 0.3937, 0.3964], ["Mn", "2i", 0.3996, 0.8002, 0.8055], ["O", "2i", 0.0712, 0.6142, 0.8428], ["O", "2i", 0.1793, 0.8089, 0.5664], ["O", "2i", 0.2803, 0.0102, 0.2651], ["O", "2i", 0.3686, 0.1759, 0.9586], ["O", "2i", 0.4498, 0.4262, 0.6581]], "relaxed_in": "r²SCAN+U (U = 2.4 eV on Ni and 1.7 eV on Mn)", "starting_structure": "a calculated one from the Materials Project"}, "values": {"sites": {"Li1": {"Vzz_1e21_V_per_m2": 0.191, "asymmetry": 0.36, "isotope": "7Li", "quadrupole_coupling_size_MHz": 0.185, "highest_NQR_line_MHz": 0.094}, "Li2": {"Vzz_1e21_V_per_m2": 0.131, "asymmetry": 0.56, "isotope": "7Li", "quadrupole_coupling_size_MHz": 0.126, "highest_NQR_line_MHz": 0.066}, "Li3": {"Vzz_1e21_V_per_m2": -0.043, "asymmetry": 0.91, "isotope": "7Li", "quadrupole_coupling_size_MHz": 0.041, "highest_NQR_line_MHz": 0.023}, "Ni1": {"Vzz_1e21_V_per_m2": -4.17, "asymmetry": 0.23, "isotope": "61Ni", "quadrupole_coupling_size_MHz": 16.3, "highest_NQR_line_MHz": 8.24}, "Ni2": {"Vzz_1e21_V_per_m2": 3.26, "asymmetry": 0.43, "isotope": "61Ni", "quadrupole_coupling_size_MHz": 12.8, "highest_NQR_line_MHz": 6.59}, "Mn": {"Vzz_1e21_V_per_m2": -2.05, "asymmetry": 0.47, "Vzz_axis": "towards a neighbouring O", "isotope": "55Mn", "quadrupole_coupling_size_MHz": 16.4, "highest_NQR_line_MHz": 4.73}, "O1": {"Vzz_1e21_V_per_m2": -6.92, "asymmetry": 0.83, "isotope": "17O", "quadrupole_coupling_size_MHz": 4.28, "highest_NQR_line_MHz": 1.16}, "O2": {"Vzz_1e21_V_per_m2": 6.45, "asymmetry": 0.85, "isotope": "17O", "quadrupole_coupling_size_MHz": 3.99, "highest_NQR_line_MHz": 1.08}, "O3": {"Vzz_1e21_V_per_m2": -4.56, "asymmetry": 0.99, "isotope": "17O", "quadrupole_coupling_size_MHz": 2.82, "highest_NQR_line_MHz": 0.747}, "O4": {"Vzz_1e21_V_per_m2": -7.71, "asymmetry": 0.32, "isotope": "17O", "quadrupole_coupling_size_MHz": 4.77, "highest_NQR_line_MHz": 1.4}, "O5": {"Vzz_1e21_V_per_m2": 6.26, "asymmetry": 0.34, "isotope": "17O", "quadrupole_coupling_size_MHz": 3.87, "highest_NQR_line_MHz": 1.14}}}, "ground_state": {"method": "r²SCAN+U", "program": "our DFT code", "energy_above_hull_meV_per_atom": 20, "magnetic_order": "antiferromagnetic"}, "notes_on_the_results": {"notes": ["By Löwdin's projections, Mn's d orbitals hold 5.00 electrons, and dxy + dx²−y² − (dxz + dyz)/2 − dz² is −0.04, with z along the axis of Vzz. These counts move charge from anions to cations, so they compare only between sites with like neighbours, and to about 0.03 electron. A positive imbalance makes Vzz more positive, but uneven p orbitals, which aren't counted, often outweigh it.", "The gradient at Ni1 and Ni2 is less sure than the known error says. In our repeats of gradients over 0.3 × 10²¹ V/m² that passed our other checks, our DFT code's and VASP's sizes differed by over a quarter at 17 of 48 sites of Ni and 12 of 44 of Ir, against 4% of all others.", "Where the asymmetry is near 1, Vzz's sign and axis say little.", "The remaining notes are on the crystal's structure and ground state.", "The electrons with a U may settle in several states, and this is the lowest that a search found in this cell."]}, "run_times": {"this_property": ["Our DFT code, r²SCAN+U single point with electric field gradients (40 atoms, 150 k-points, spin-polarised): 2.8 min on 16 vCPUs (Intel Xeon).", "Our DFT code, r²SCAN+U single point (40 atoms, 150 k-points, spin-polarised): 3.5 min on 16 vCPUs (Intel Xeon).", "Together these used 1.7 vCPU-hours."]}}